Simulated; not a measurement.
{"material": "amorphous SiO₂/largely crystalline HfO₂ with an oxide layer of Ti", "family": "dipole layers between amorphous silica and largely crystalline hafnia", "design": {"dopant": "Ti", "codopant": null, "share": 50}, "added_cations_1e14_per_cm2": {"Ti": 7.26}, "method": "Learned potentials made this structure. NEP89 quenched the two films, and PET-MAD relaxed them, and then, with every mass set to 25 u, melted the middle of the stack at 5000 K, held it at 3200 K for 4.5 ps, cooled it to 1400 K in 9 ps and then to 100 K, and relaxed it. r²SCAN at 500 eV (PAW, Γ point, dipole correction) then relaxed it for up to 12 steps, towards 0.12 eV/Å. Atoms tagged 0 stayed where the potentials put them, and those tagged 2 moved as one body. The undoped stacks' and crystalline oxides' values were calculated beforehand in the DFT code, with the same PAW files. A threshold shift is the vacuum step of a blank, which is the same stack with a layer of HfO₂, less this stack's.", "check_against_measurements": "This method missed its check: for six elements, differences between mean shifts were 0.32 V off, where 0.25 was allowed and predicting no change gives 0.44. That supports a large change's direction, and not its size. The other quantities are unchecked. Measured with Ti alone, in other stacks: about +0.25 V for 1 nm of its oxide (Maeng et al., Applied Physics Letters 96, 082905, 2010).", "limits": "There is no silicon channel, gate metal or fixed charge, and the layer was put at the interface by hand. The potentials have no explicit long-range electrostatics. PET-MAD's energies favour large dipoles more than r²SCAN's do, so it probably exaggerates differences between layers. The slab's free faces can set its gap. The melt's height is fixed by an assumed volume for each oxide, which the added thickness mostly repeats.", "note": "This is one small glass. Its step scatters from glass to glass by 0.6 to 1.2 V, depending on the layer, so only the mean of many is a prediction. A state's shares are as the DFT code divides it among the atoms, and another division would give other shares.", "zero_of_the_shifts": "The blank only adds HfO₂ to HfO₂, which should shift nothing, yet its vacuum step lies 0.26 ± 0.05 V from that of the stack with no layer, for an unknown cause. So the zero of these shifts is unsure by about that much, and those from the blank were mostly more negative than the measured ones. This layer's mean shift is negative from the blank and positive from the stack with no layer, so the calculation doesn't show which way it moves a threshold.", "threshold_shift_of_all_cells_V": {"mean": -0.029, "standard_error": 0.062, "cells": 127, "mean_from_the_stack_with_no_layer": 0.234}, "r2SCAN": {"vacuum_step_hafnia_less_silica_eV": -1.569, "slab_gap_eV": 2.986, "highest_filled_state_shares": {"O": 0.95, "Si": 0.0, "Hf": 0.04, "Ti": 0.01}, "lowest_empty_state_shares": {"O": 0.18, "Si": 0.0, "Hf": 0.04, "Ti": 0.77}, "threshold_shift_V": -0.293, "largest_force_left_eV_per_angstrom": 0.097, "dopants": {"Ti": {"effective_coordination_number": 4.46, "oxygen_bond_angstrom": 1.886, "share_of_its_oxygens_on_Si": 0.36, "share_of_its_oxygens_on_Hf": 0.64}}, "Si_O_Si_bridges": 39, "oxygens_on_one_Si": 18, "O_O_bonds": 0}, "structure_from_the_learned_potentials": {"cell_angstrom": [10.5, 10.5, 29.0], "elements": "O O O O Si O Si O O O O O Si O O Si Si Si O Si Si O O O Si O Si O O Si O O O Si O O O O O Si Si O O Si O O O O O Si Si O O O O O O Si Si O Si O O O Si Si O O Si O O Si O Hf Hf O O O O O O O O O O O O Hf O O Hf Hf O O O Hf Hf O O Hf O Hf Hf O Hf Hf Hf Hf O O Hf O Hf O O O O O O O O O O Hf O O O O Hf Hf Hf Hf O O O O Hf O Hf O O Hf O O O Ti Ti O O O O Ti O O O O Ti O Ti O O Ti O O O Ti Ti O", "tags": "010011110010000101000110111100010010000011101100100010111111000110101101212112222211122112221222111211121121112222121111211121222112122222212111111111111111111111111111", "positions_angstrom": [[7.958, 3.794, 7.66], [3.528, 3.087, 14.916], [5.118, 6.359, 5.36], [9.864, 5.05, 6.11], [1.686, 9.013, 9.945], [0.765, 2.775, 9.758], [3.861, 3.515, 10.914], [3.958, 7.772, 13.22], [9.252, 0.925, 7.812], [0.346, 1.408, 5.679], [4.616, 4.867, 11.363], [6.62, 9.999, 7.674], [1.799, 3.466, 8.623], [5.679, 4.941, 7.449], [5.818, 0.955, 5.501], [8.227, 7.396, 12.014], [1.825, 1.175, 6.356], [3.64, 9.367, 13.249], [1.164, 7.209, 6.567], [4.845, 2.131, 6.052], [5.746, 4.946, 5.816], [6.659, 3.321, 9.713], [5.199, 8.081, 16.078], [1.703, 10.051, 6.362], [0.502, 1.32, 10.465], [8.36, 0.268, 16.227], [4.35, 9.387, 10.531], [6.827, 6.744, 12.424], [5.318, 7.782, 7.69], [0.31, 5.913, 7.141], [3.46, 8.271, 6.015], [1.559, 0.12, 10.17], [8.858, 8.914, 8.841], [5.643, 9.071, 8.623], [9.396, 6.89, 13.026], [2.117, 8.838, 8.441], [7.311, 4.863, 5.352], [4.976, 3.59, 5.3], [1.847, 2.175, 7.644], [2.095, 8.552, 6.842], [9.559, 7.583, 9.423], [8.147, 7.96, 15.931], [7.145, 0.718, 9.65], [9.296, 1.217, 6.182], [2.042, 9.778, 13.125], [3.177, 3.748, 9.422], [4.357, 10.012, 8.941], [9.771, 6.56, 8.167], [8.621, 6.882, 10.517], [6.4, 3.652, 8.133], [5.002, 7.804, 6.09], [8.697, 2.614, 5.606], [0.41, 8.07, 10.217], [8.28, 0.032, 5.633], [9.567, 0.618, 10.272], [4.267, 10.005, 14.61], [3.008, 8.486, 10.724], [8.592, 0.098, 9.078], [5.576, 9.594, 15.486], [8.079, 9.017, 11.998], [6.719, 10.214, 6.037], [3.318, 1.574, 5.778], [5.481, 2.404, 7.562], [9.802, 9.048, 17.566], [9.011, 9.314, 16.142], [8.514, 4.124, 6.164], [4.815, 2.163, 10.85], [6.064, 8.851, 5.412], [6.444, 1.923, 10.586], [5.764, 8.562, 10.177], [1.253, 4.799, 7.874], [9.764, 5.643, 13.998], [6.322, 2.468, 21.876], [1.26, 9.597, 17.04], [7.786, 2.466, 23.269], [7.699, 10.112, 19.045], [6.298, 5.458, 17.15], [1.068, 5.969, 21.879], [1.069, 9.473, 21.876], [1.071, 2.472, 21.886], [9.044, 9.482, 21.678], [3.833, 7.722, 23.635], [6.506, 2.67, 16.03], [1.085, 1.111, 17.564], [0.588, 1.616, 12.064], [6.639, 4.214, 23.698], [3.796, 9.483, 21.68], [9.535, 9.534, 19.532], [2.553, 1.167, 19.72], [3.831, 4.22, 23.646], [5.209, 7.717, 22.17], [7.791, 5.965, 23.268], [1.256, 3.608, 17.154], [1.394, 7.721, 23.688], [9.047, 2.469, 21.687], [5.203, 0.719, 22.168], [5.055, 6.143, 12.809], [3.721, 9.19, 18.312], [10.464, 9.399, 15.323], [10.453, 0.722, 22.171], [5.112, 4.301, 20.055], [1.178, 5.57, 16.78], [5.794, 9.611, 18.906], [6.644, 7.716, 23.694], [2.692, 5.839, 19.864], [4.226, 2.455, 19.436], [7.791, 9.47, 23.265], [1.012, 2.398, 19.12], [5.016, 0.526, 20.041], [6.464, 2.206, 18.809], [2.541, 5.969, 23.265], [6.318, 9.468, 21.88], [2.54, 2.47, 23.273], [9.079, 4.22, 23.642], [1.012, 5.988, 18.799], [1.387, 0.719, 23.697], [5.736, 7.826, 19.936], [5.857, 10.405, 16.916], [2.524, 7.778, 20.344], [7.797, 4.709, 19.658], [9.078, 0.718, 23.643], [3.914, 2.619, 17.466], [9.59, 5.591, 17.365], [4.952, 3.986, 15.904], [6.636, 0.719, 23.694], [7.936, 6.887, 18.556], [3.829, 0.722, 23.642], [1.39, 4.223, 23.7], [10.456, 7.722, 22.166], [8.229, 2.789, 19.702], [6.192, 5.921, 19.17], [10.455, 4.218, 22.174], [5.389, 5.118, 14.375], [9.046, 5.971, 21.682], [9.083, 7.723, 23.635], [3.798, 5.966, 21.682], [2.54, 9.473, 23.263], [3.796, 2.474, 21.688], [5.203, 4.215, 22.173], [8.86, 2.337, 17.936], [6.32, 5.964, 21.883], [2.309, 2.152, 16.161], [9.954, 7.61, 20.09], [1.125, 9.496, 19.08], [10.179, 3.972, 19.956], [7.309, 1.556, 17.138], [9.462, 5.927, 19.288], [3.335, 5.538, 16.313], [9.434, 0.305, 13.534], [8.466, 5.379, 14.976], [4.469, 10.08, 11.981], [0.755, 0.206, 14.056], [4.134, 6.345, 18.574], [10.312, 4.387, 13.075], [10.151, 0.958, 20.057], [2.058, 7.694, 16.769], [2.764, 9.499, 19.859], [2.509, 3.771, 19.641], [7.776, 0.018, 12.973], [0.511, 5.949, 14.978], [7.098, 1.522, 12.028], [7.993, 6.209, 16.556], [2.649, 3.368, 12.011], [0.989, 2.141, 14.484], [2.059, 0.195, 15.527], [1.109, 3.118, 12.932], [3.812, 7.202, 16.931], [6.76, 9.818, 14.378]]}, "structure_after_r2SCAN": {"cell_angstrom": [10.5, 10.5, 29.0], "elements": "O O O O Si O Si O O O O O Si O O Si Si Si O Si Si O O O Si O Si O O Si O O O Si O O O O O Si Si O O Si O O O O O Si Si O O O O O O Si Si O Si O O O Si Si O O Si O O Si O Hf Hf O O O O O O O O O O O O Hf O O Hf Hf O O O Hf Hf O O Hf O Hf Hf O Hf Hf Hf Hf O O Hf O Hf O O O O O O O O O O Hf O O O O Hf Hf Hf Hf O O O O Hf O Hf O O Hf O O O Ti Ti O O O O Ti O O O O Ti O Ti O O Ti O O O Ti Ti O", "tags": "010011110010000101000110111100010010000011101100100010111111000110101101212112222211122112221222111211121121112222121111211121222112122222212111111111111111111111111111", "positions_angstrom": [[7.958, 3.794, 7.66], [3.88, 3.154, 14.848], [5.118, 6.359, 5.36], [9.864, 5.05, 6.11], [1.702, 9.008, 9.946], [0.778, 2.782, 9.774], [3.898, 3.599, 10.899], [4.027, 7.858, 13.241], [9.252, 0.925, 7.812], [0.346, 1.408, 5.679], [4.676, 4.944, 11.33], [6.62, 9.999, 7.674], [1.799, 3.466, 8.623], [5.679, 4.941, 7.449], [5.818, 0.955, 5.501], [8.296, 7.53, 12.004], [1.825, 1.175, 6.356], [3.749, 9.457, 13.256], [1.164, 7.209, 6.567], [4.845, 2.131, 6.052], [5.746, 4.946, 5.816], [6.67, 3.358, 9.708], [5.476, 8.268, 16.092], [1.703, 10.051, 6.362], [0.528, 1.314, 10.467], [8.593, 0.492, 16.152], [4.368, 9.398, 10.529], [6.889, 6.922, 12.443], [5.318, 7.782, 7.69], [0.31, 5.913, 7.141], [3.46, 8.271, 6.015], [1.573, 0.117, 10.155], [8.858, 8.914, 8.841], [5.643, 9.071, 8.623], [9.491, 7.083, 13.009], [2.117, 8.838, 8.441], [7.311, 4.863, 5.352], [4.976, 3.59, 5.3], [1.847, 2.175, 7.644], [2.095, 8.552, 6.842], [9.571, 7.589, 9.42], [8.39, 8.207, 15.861], [7.151, 0.746, 9.663], [9.296, 1.217, 6.182], [2.162, 9.887, 13.115], [3.184, 3.767, 9.409], [4.357, 10.012, 8.941], [9.771, 6.56, 8.167], [8.639, 6.914, 10.532], [6.4, 3.652, 8.133], [5.002, 7.804, 6.09], [8.697, 2.614, 5.606], [0.426, 8.068, 10.211], [8.28, 0.032, 5.633], [9.582, 0.641, 10.275], [4.407, 10.089, 14.604], [3.025, 8.501, 10.735], [8.592, 0.106, 9.088], [5.764, 9.778, 15.456], [8.189, 9.152, 11.932], [6.719, 10.214, 6.037], [3.318, 1.574, 5.778], [5.481, 2.404, 7.562], [10.064, 9.306, 17.493], [9.264, 9.55, 16.072], [8.514, 4.124, 6.164], [4.835, 2.234, 10.874], [6.064, 8.851, 5.412], [6.464, 1.976, 10.592], [5.775, 8.567, 10.174], [1.253, 4.799, 7.874], [9.871, 5.804, 13.934], [6.59, 2.746, 21.798], [1.529, 9.852, 16.965], [8.055, 2.744, 23.19], [7.928, 10.374, 18.928], [6.499, 5.692, 17.111], [1.337, 6.247, 21.801], [1.337, 9.751, 21.798], [1.34, 2.75, 21.807], [9.312, 9.76, 21.6], [4.101, 8.0, 23.557], [6.803, 2.897, 15.961], [1.4, 1.364, 17.513], [0.688, 1.624, 12.062], [6.907, 4.492, 23.62], [4.064, 9.761, 21.601], [9.762, 9.814, 19.451], [2.798, 1.439, 19.693], [4.099, 4.498, 23.567], [5.477, 7.995, 22.091], [8.059, 6.243, 23.189], [1.472, 3.878, 17.069], [1.662, 7.999, 23.61], [9.315, 2.747, 21.608], [5.471, 0.997, 22.09], [5.135, 6.253, 12.762], [3.919, 9.517, 18.261], [10.714, 9.62, 15.257], [10.721, 1.0, 22.092], [5.392, 4.554, 19.981], [1.361, 5.82, 16.682], [6.007, 9.871, 18.822], [6.912, 7.994, 23.616], [2.885, 6.136, 19.809], [4.479, 2.731, 19.374], [8.059, 9.748, 23.186], [1.278, 2.668, 19.058], [5.297, 0.81, 19.962], [6.749, 2.477, 18.731], [2.809, 6.247, 23.186], [6.586, 9.746, 21.801], [2.808, 2.748, 23.195], [9.347, 4.498, 23.564], [1.232, 6.262, 18.711], [1.655, 0.997, 23.619], [5.956, 8.096, 19.868], [6.051, 10.643, 16.842], [2.724, 8.058, 20.319], [8.059, 4.986, 19.571], [9.346, 0.996, 23.565], [4.12, 2.902, 17.422], [9.801, 5.876, 17.287], [5.207, 4.137, 15.864], [6.904, 0.997, 23.616], [8.145, 7.165, 18.483], [4.097, 1.0, 23.563], [1.658, 4.501, 23.622], [10.724, 8.0, 22.088], [8.502, 3.063, 19.628], [6.418, 6.183, 19.109], [10.723, 4.496, 22.096], [5.552, 5.312, 14.344], [9.314, 6.249, 21.604], [9.351, 8.001, 23.557], [4.066, 6.244, 21.604], [2.808, 9.751, 23.185], [4.064, 2.752, 21.609], [5.471, 4.493, 22.095], [9.139, 2.588, 17.866], [6.588, 6.242, 21.805], [2.506, 2.429, 16.048], [10.182, 7.892, 20.007], [1.348, 9.769, 19.004], [10.437, 4.239, 19.879], [7.6, 1.797, 17.087], [9.696, 6.21, 19.207], [3.524, 5.707, 16.232], [9.544, 0.464, 13.534], [8.613, 5.577, 14.96], [4.534, 10.135, 11.949], [0.92, 0.434, 13.963], [4.332, 6.614, 18.512], [10.269, 4.542, 12.948], [10.391, 1.238, 19.976], [2.298, 7.918, 16.676], [2.973, 9.785, 19.801], [2.762, 4.058, 19.587], [7.918, 0.159, 12.918], [0.69, 6.04, 14.844], [7.173, 1.651, 12.018], [8.178, 6.47, 16.505], [2.663, 3.519, 11.985], [1.15, 2.432, 14.384], [2.239, 0.486, 15.415], [1.071, 3.278, 12.789], [4.034, 7.348, 16.821], [6.91, 10.004, 14.326]]}, "run_times": ["melt and quench of 2 cells with the learned potential PET-MAD, 64 runs (168 atoms): 2,288 to 5,323 s each on 4 vCPUs (AMD EPYC, Intel Xeon).", "r²SCAN relaxation, 128 runs (168 atoms): 71 to 881 s each on 16 vCPUs (AMD EPYC, Intel Xeon).", "HSE06 single point, 4 runs (168 atoms): 429 to 846 s each on 16 vCPUs (AMD EPYC, Intel Xeon)."]}